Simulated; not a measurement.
{"formula": "PrOCl", "space_group": "P4/nmm", "property": "orbital make-up of the electronic states", "method": {"name": "r²SCAN, with Löwdin's projections of the states", "program": "our DFT code", "known_error": "In our tests on 61 crystals, our DFT code and VASP agreed within 0.05 eV on a centre and 1 point on a share nine times in ten, but another choice of orbitals often changes a share by 10 to 60% of itself, and typically moves a centre by 0.1 eV, or by 0.3 for an early metal's d and 0.7 for a metal's p."}, "notes": ["Our DFT code projects the states on free atoms' orbitals, made orthogonal by Löwdin's method, and our own script averages over energy, so counts and shares are approximate.", "A shell's centre is the mean energy of the middle 80% of its filled states, over all its element's atoms, and its marks are the means around their 10% and 90% points. Its count includes its share of the bonds, so a formally empty shell has one too.", "What a shell has below the lowest energy that is counted, as in the 2s bands of N, O and F, is left out, so its count can be short.", "Energies are from the valence-band top, and states are counted down to −12 eV. A shell may have gaps between its marks, so its centre is a mean and needn't be a level. Weight in a distant band can pull a mark far out, and the centre too.", "The shares of the highest filled and the lowest empty state are means over any states that are degenerate with them. Those within 0.3 eV can differ, since a flatter band nearby can outweigh that state.", "The rest of the states lies in shells that aren't named, such as most elements' outer s, or in no orbital, as between the atoms. Most metals' empty p shells aren't projected on, so their neighbours' counts and shares take in part of that weight.", "The d shell of Pr is wide enough to take in part of the neighbours' states, so its weight in the filled states can be too high.", "The remaining notes are on the crystal's structure and ground state.", "Pr is calculated as trivalent, with its 4f electrons held in the core, so their moment and levels are left out. Its PAW file is pslibrary's, regenerated with an added f projector that was set by agreement with VASP.", "Pr's filled 4f level can really lie above the anions' bands, and narrow the gap greatly.", "The gap in r²SCAN is usually too narrow, unless a real 4f level lies inside it."], "structure": {"origin_choice": 2, "cell": {"a": 4.092, "c": 6.847}, "sites": [["Pr", "2c", 0.25, 0.25, 0.175], ["O", "2a", 0.75, 0.25, 0], ["Cl", "2c", 0.25, 0.25, 0.6284]], "relaxed_in": "r²SCAN", "starting_structure": "a measured one from the Crystallography Open Database"}, "values": {"filled_shells": {"Pr 5d": {"electrons_per_atom": 1.2, "centre_eV": -1.92, "lower_mark_eV": -3.1, "upper_mark_eV": -0.7}, "O 2p": {"electrons_per_atom": 4.8, "centre_eV": -1.08, "lower_mark_eV": -2.3, "upper_mark_eV": -0.2}, "Cl 3p": {"electrons_per_atom": 5.5, "centre_eV": -1.98, "lower_mark_eV": -3.2, "upper_mark_eV": -0.7}}, "shares_within_0.3_eV_of_the_valence_band_top_percent": {"O 2p": 82, "Cl 3p": 12, "Pr 5d": 4, "the rest": 3}, "shares_within_0.3_eV_of_the_conduction_band_bottom_percent": {"Pr 5d": 71, "O 2p": 1, "the rest": 28}, "shares_of_the_highest_filled_state_percent": {"O 2p": 78, "Cl 3p": 17, "Pr 5d": 2, "the rest": 3}, "shares_of_the_lowest_empty_state_percent": {"Pr 5d": 72, "the rest": 28}}, "ground_state": {"method": "r²SCAN", "program": "our DFT code", "energy_above_hull_meV_per_atom": 0, "magnetic_order_without_4f_moments": "none"}, "run_times": {"this_property": ["Our DFT code, r²SCAN single point with density of states (6 atoms, 144 k-points, 1,568-point k-mesh for the density of states): 12 s on 4 vCPUs (AMD EPYC)."]}}